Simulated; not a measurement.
{"formula": "BaHfRuO6", "space_group": "P312", "property": "refractive index and optical absorption", "method": {"name": "r²SCAN by independent particles, moved to HSE06's gap, without excitons, local fields, phonons or spin–orbit coupling", "program": "dft", "known_error": "Our tests don't cover a spectrum that fails its checks."}, "notes": ["Optical spectrum by independent particles, in the DFT code with r²SCAN, without excitons, local fields, phonons or spin–orbit coupling. Every transition is moved up by 1.23 eV, which makes the least direct gap 1.29 eV, as in HSE06. That is also its band gap.", "The remaining notes are on the crystal's structure and ground state.", "The magnetic orders were compared without spin–orbit coupling, which is strong on Ru, and can change which is lowest.", "r²SCAN can choose the wrong magnetic order, or give one to a crystal that really has none."], "caution": "Some of these results are doubtful; see the notes after them.", "structure": {"cell": {"a": 5.355, "c": 5.682}, "sites": [["Ba", "1a", 0, 0, 0], ["Hf", "1d", "1/3", "2/3", 0.5], ["Ru", "1f", "2/3", "1/3", 0.5], ["O", "6l", 0.3998, 0.0212, 0.6957]], "relaxed_in": "r²SCAN", "starting_structure": "a calculated one from the Alexandria database"}, "values": {"refractive_index_at_589_nm": null, "onset_of_direct_absorption_at_1_per_μm_eV": null}, "ground_state": {"method": "r²SCAN", "program": "dft", "energy_above_hull_meV_per_atom": 115, "magnetic_order": "ferromagnetic", "kind_of_order_is_decided_in_this_method": false}, "notes_on_the_results": {"notes": ["The unshifted direct gap is under 0.15 eV. The dipoles grow as one over that gap, and a shift doesn't shrink them, so the absorption near the edge can be far too high. So none of the figures in these notes is given as a value.", "The transition across r²SCAN's least direct gap, at M, is weak: its Kane energy 2|p|²/m is 0.18 eV, as a mean over polarisations (0.27 across c and 0.00 along c). No transition at that point up to 3.0 eV higher has a mean Kane energy of 1 eV. But absorption is strong just above that gap, from transitions at other k-points, so this one doesn't describe the edge, which is given no Kane energy.", "Averaged over polarisations, absorption reaches 1 per μm (10⁴ cm⁻¹) at 1.29 eV, which is at the band gap of 1.29 eV, and 10 per μm at 1.29 eV. At 589 nm (2.10 eV) it is 4.7 per μm.", "The polarisations' onsets lie close together: their spread, from where one reaches 1 per μm to where all do, is 0.02 eV.", "Up to 8 eV, the mean ε₂, smoothed by 0.1 eV, has peaks of 9.6 at 1.6 eV, 5.3 at 3.8 eV and 5.1 at 7.1 eV.", "With the ions held, the mean permittivity is 7.28 in the static limit, for a long-wave index of 2.70 and a birefringence of 0.595. At 589 nm the mean refractive index is 1.25 (0.80 across c and 1.95 along c), with a birefringence of 1.383. That photon's energy lies above the direct gap, so the index there is the real part of a complex one, and can change fast with the wavelength. The mean index rises by 0.8799 from 656 to 486 nm, for an Abbe number of 0.3, which doesn't count, since the crystal absorbs at or near those wavelengths.", "Sunlight (AM1.5G) offers 36.1 mA/cm² above the band gap of 1.29 eV, of which a film 500 nm thick on a mirror, with no reflection at its front, absorbs 32.6. With only the radiative loss of a perfect absorber with that gap, the film's efficiency would be 29.8%.", "The shift exceeds the gap that it corrects, so the strength of the absorption near the edge is uncertain. In a magnet one shift for all transitions is crude, and those within an ion's own shell, which colour many such crystals, are missing. Its magnetic order, with its orbitals, has less symmetry than the given structure, and so adds to any difference between polarisations. Domains, or warmth, would average that part out.", "The order of its spins splits polarisations that the given structure makes alike, so the spread of the onsets is unsure, and the birefringence may owe something to that order.", "HSE06 can hold up moments and open a false gap in a compound of a 4d or 5d metal that is really a metal, as many ruthenates and molybdates are.", "The remaining notes are on the crystal's structure and ground state.", "The magnetic order is undecided, since the lowest states are too close to rank with confidence.", "A distortion to a lower symmetry strains the crystal by up to 1.4% and shifts atoms by up to 0.04 Å, which is averaged out in the structure that is given.", "Without a U, the gap in r²SCAN of a compound with moments on an open d shell can be several times too narrow."]}, "run_times": {"this_property": ["HSE06 single point with band energies (9 atoms, 48 k-points, bands at 3 k-points, spin-polarised): 30 s on 16 vCPUs (AMD EPYC).", "r²SCAN single point with independent-particle optics (9 atoms, 672 k-points, 336-point k-mesh for the optics, 90 bands, k·p interpolation between the k-points, spin-polarised): 75 s on 16 vCPUs (AMD EPYC).", "r²SCAN single point with independent-particle optics (9 atoms, 672 k-points, 1 k-point for the optics, 27 empty bands, spin-polarised): 74 s on 16 vCPUs (AMD EPYC).", "Together these used 48 vCPU-minutes."]}}